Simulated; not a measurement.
{"formula": "La3RhIn3Pb2", "space_group": "P-62m", "property": "relaxed structure and formation energy", "method": {"name": "r²SCAN", "program": "our DFT code", "known_error": "On alloys and other crystals with few anions or none in our tests, it missed measured formation enthalpies by 0.05 eV per atom and volumes by 1.5% on average. Its competing phases and elements may have used any of our builds. Put on one zero, their energies agreed within 0.13 meV per atom in nine of ten, but about one magnetic run in fifty ended in another state."}, "notes": ["A learned potential took the relaxation's first steps, and DFT finished it. No distortion of lower symmetry was looked for, except any that an order of spins or orbitals brings, so the crystal may be unstable against one.", "The values with spin–orbit coupling rest on a further run, with no atom moved. All the others leave it out. In our tests on six compounds, our DFT code and VASP differed by 0.01 eV per atom on average in the coupling's effect on the formation energy.", "The hull is built from a list of measured and predicted phases of these elements, in the same method. Most of those were relaxed by a learned potential and then loosely by DFT, which in a few left the potential's cell as it was.", "In our tests the cohesive energies of 22 transition metals missed by 0.4 eV per atom on average, and a compound carries its elements' errors in proportion.", "Without spin–orbit coupling, which lowers free atoms of Tl, Pb, Bi and Po, the cohesive energy is too high.", "The states at the Fermi level are averaged over about 0.1 eV.", "Our list of phases has no other structure of this formula, so none was compared."], "values": {"formation_energy_eV_per_atom": -0.761, "energy_above_hull_meV_per_atom": 0, "cohesive_energy_eV_per_atom": 4.1, "band_gap_eV": 0.0, "states_at_fermi_level_per_eV_per_atom": 0.45, "unenhanced_sommerfeld_coefficient_mJ_per_K2_per_mol_of_atoms": 1.07, "density_g_per_cm3": 8.53, "volume_Å3_per_atom": 27.66, "magnetic_order": "none", "formation_energy_with_spin_orbit_eV_per_atom": -0.777, "band_gap_with_spin_orbit_eV": 0.0, "states_at_fermi_level_with_spin_orbit_per_eV_per_atom": 0.48, "dimensions_of_bonding": 3, "is_polar": false, "nearest_neighbours_Å": {"Rh–In": 2.91, "La–Rh": 3.02, "In–Pb": 3.14}, "neighbours": {"La": "1 Rh at 3.02 Å, 4 Pb at 3.37 Å and 6 In (4 at 3.51 and 2 at 3.86 Å)", "Rh": "6 In at 2.91 Å and 3 La at 3.02 Å", "In": "2 Rh at 2.91 Å, 2 In at 3.05 Å, 2 Pb at 3.14 Å and 6 La (4 at 3.51 and 2 at 3.86 Å)", "Pb": "3 In at 3.14 Å and 6 La at 3.37 Å"}, "lowest_mixture_of_other_formulas": [{"formula": "LaRhIn2", "space_group": "Cmcm", "share_of_atoms": 0.444, "formation_energy_eV_per_atom": -0.772, "structure_is_from": "the Materials Project"}, {"formula": "La3InPb4", "space_group": "Fmm2", "share_of_atoms": 0.366, "formation_energy_eV_per_atom": -0.729, "structure_is_from": "the Materials Project"}, {"formula": "LaIn2", "space_group": "Imma", "share_of_atoms": 0.098, "formation_energy_eV_per_atom": -0.67, "structure_is_from": "the Materials Project"}, {"formula": "La4Pb3", "space_group": "I-43d", "share_of_atoms": 0.091, "formation_energy_eV_per_atom": -0.848, "structure_is_from": "the Materials Project"}], "energy_above_that_mixture_meV_per_atom": -8}, "structure": {"cell": {"a": 7.869, "c": 4.643}, "sites": [["La", "3f", 0.3844, 0, 0], ["Rh", "1a", 0, 0, 0], ["In", "3g", 0.7762, 0, 0.5], ["Pb", "2d", "1/3", "2/3", 0.5]], "relaxed_in": "r²SCAN", "before_relaxation": {"source": "a calculated one from the Alexandria database", "space_group": "P-62m", "cell": {"a": 7.899, "c": 4.641}, "sites": [["La", "3f", 0.3852, 0, 0], ["Rh", "1a", 0, 0, 0], ["In", "3g", 0.7743, 0, 0.5], ["Pb", "2d", "1/3", "2/3", 0.5]]}}, "notes_on_the_results": {"notes": ["The formation energy is relative to double hcp La, fcc Rh, tetragonal In and fcc Pb.", "The relaxed crystal is itself among the listed phases, one from Alexandria.", "No lower state came from starting with parallel or opposed spins."]}, "run_times": {"relaxation_and_ground_state": ["The learned potential PET-MAD, first guess at the structure, which DFT may not use (9 atoms): 16 s on 4 vCPUs (AMD EPYC).", "Our DFT code, r²SCAN single point, 7 runs (9 atoms): from 18 s (200 k-points, light settings) to 41 s (200 k-points, spin-polarised, light settings) on 4 vCPUs (Intel Xeon), summing to 3.6 min.", "Our DFT code, r²SCAN single point, 3 runs (18 atoms, spin-polarised, light settings): from 13 s (100 k-points) to 51 s (144 k-points) on 16 vCPUs (Intel Xeon), summing to 1.8 min.", "Our DFT code, r²SCAN relaxation (9 atoms, 200 k-points, 5 steps): 45 s on 4 vCPUs (Intel Xeon).", "Our DFT code, r²SCAN single point with band energies (9 atoms, 225 k-points, bands at 108 k-points): 13 s on 16 vCPUs (Intel Xeon).", "Our DFT code, r²SCAN single point with density of states (9 atoms, 112 k-points, 896-point k-mesh for the density of states): 39 s on 4 vCPUs (Intel Xeon).", "Our DFT code, r²SCAN+SOC single point with density of states (9 atoms, 112 k-points, 896-point k-mesh for the density of states): 70 s on 16 vCPUs (Intel Xeon).", "Together these used 71 vCPU-minutes."]}}